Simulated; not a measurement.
{"formula": "Co2As", "space_group": "P-62m", "property": "electric field gradients and quadrupole couplings", "method": {"name": "r²SCAN", "program": "dft", "known_error": "In our tests on 74 crystals, none a known magnet or with a U, 83 quadrupole couplings lay typically 10% from the measured ones, but small ones can be far off, and in four salts with nearly degenerate d orbitals Fe's Mössbauer splittings were mostly 1.6 to 3 times too large."}, "notes": ["The gradients are for atoms at rest. Vzz is the tensor's principal value of largest size. A coupling is the size of eQVzz/h, for the isotope's tabulated quadrupole moment Q (Stone, IAEA, INDC(NDS)-0833, 2021). A site's number counts its element's sites in the structure's order.", "The gradients are those of the magnetic state, whose order, uneven filling of the orbitals or slight distortion can give a site a gradient or an asymmetry that the structure's symmetry forbids. Where it makes a site's atoms differ, the largest is given. An NQR line leaves out the hyperfine field of that order, which would split it.", "The remaining notes are on the crystal's structure and ground state.", "A real form can lie above another if it is made at high pressure or temperature. DFT can also misrank two forms, as r²SCAN puts rutile above anatase, and hcp Co above bcc.", "r²SCAN puts the magnetic metals Cr, Fe and Co too low in energy beside many of their compounds, so one that has been made can seem unstable, most of all where that element is among its competing phases.", "r²SCAN can give a metal moments that are too large, or that the real one lacks, and can choose the wrong order."], "caution": "Some of these results are doubtful; see the notes after them.", "values": {"sites": {"Co1": {"Vzz_1e21_V_per_m2": -8.2, "asymmetry": 0.71, "isotope": "59Co", "quadrupole_coupling_size_MHz": 83.2, "highest_NQR_line_MHz": 16.9}, "Co2": {"Vzz_1e21_V_per_m2": 1.71, "asymmetry": 0.06, "isotope": "59Co", "quadrupole_coupling_size_MHz": 17.4, "highest_NQR_line_MHz": 3.72}, "Co3": {"Vzz_1e21_V_per_m2": -1.05, "asymmetry": 0.32, "isotope": "59Co", "quadrupole_coupling_size_MHz": 10.6, "highest_NQR_line_MHz": 2.25}, "Co4": {"Vzz_1e21_V_per_m2": 0.64, "asymmetry": 0.25, "isotope": "59Co", "quadrupole_coupling_size_MHz": 6.45, "highest_NQR_line_MHz": 1.37}, "Co5": {"Vzz_1e21_V_per_m2": 0.97, "asymmetry": 0.63, "isotope": "59Co", "quadrupole_coupling_size_MHz": 9.86, "highest_NQR_line_MHz": 2.03}, "Co6": {"Vzz_1e21_V_per_m2": 4.66, "asymmetry": 0.72, "isotope": "59Co", "quadrupole_coupling_size_MHz": 47.3, "highest_NQR_line_MHz": 9.58}, "As1": {"Vzz_1e21_V_per_m2": -3.61, "asymmetry": 0.0, "Vzz_axis": "along c", "isotope": "75As", "quadrupole_coupling_size_MHz": 27.1, "highest_NQR_line_MHz": 13.6}, "As2": {"Vzz_1e21_V_per_m2": 9.27, "asymmetry": 0.0, "Vzz_axis": "along c", "isotope": "75As", "quadrupole_coupling_size_MHz": 69.7, "highest_NQR_line_MHz": 34.8}, "As3": {"Vzz_1e21_V_per_m2": -7.46, "asymmetry": 0.78, "Vzz_axis": "at right angles to c (towards a neighbouring Co)", "isotope": "75As", "quadrupole_coupling_size_MHz": 56.1, "highest_NQR_line_MHz": 30.8}, "As4": {"Vzz_1e21_V_per_m2": -5.93, "asymmetry": 0.87, "Vzz_axis": "at right angles to c (towards a neighbouring Co)", "isotope": "75As", "quadrupole_coupling_size_MHz": 44.6, "highest_NQR_line_MHz": 24.9}}}, "structure": {"cell": {"a": 11.763, "c": 3.637}, "sites": [["Co", "3f", 0.2042, 0, 0], ["Co", "3f", 0.688, 0, 0], ["Co", "3g", 0.3728, 0, 0.5], ["Co", "3g", 0.8732, 0, 0.5], ["Co", "6j", 0.1767, 0.455, 0], ["Co", "6k", 0.1735, 0.6258, 0.5], ["As", "1a", 0, 0, 0], ["As", "2c", "1/3", "2/3", 0], ["As", "3f", 0.4935, 0, 0], ["As", "6k", 0.1589, 0.8223, 0.5]], "relaxed_in": "r²SCAN", "starting_structure": "a measured one from the Crystallography Open Database"}, "ground_state": {"method": "r²SCAN", "program": "dft", "energy_above_hull_meV_per_atom": 133, "magnetic_order": "ferrimagnetic"}, "notes_on_the_results": {"notes": ["By Löwdin's projections, As2's p orbital along the axis of Vzz holds 1.26 electrons, and the two across it 1.28 each on average; As3's p orbital along the axis of Vzz holds 1.31 electrons, and the two across it 1.26 each on average; As4's p orbital along the axis of Vzz holds 1.30 electrons, and the two across it 1.29 each on average. These counts move charge from anions to cations, so they compare only between sites with like neighbours, and to about 0.03 electron. In our tests an imbalance of under 0.2 electron followed the gradient poorly.", "At Co1, Co2, Co3, Co4, Co5 and Co6, a coarser mesh of k-points may change the gradient by up to a quarter, or by 0.04 × 10²¹ V/m² where it is small.", "Where the asymmetry is near 1, Vzz's sign and axis say little.", "The remaining notes are on the crystal's structure and ground state.", "Another structure of this formula, one built by analogy with a form of Co₂P, in space group Pnma, lies 6 meV per atom below the crystal."]}, "run_times": {"this_property": ["r²SCAN single point with electric field gradients, 2 runs (36 atoms, spin-polarised): 6.6 min (176 k-points) and 12 min (350 k-points) on 16 vCPUs (AMD EPYC).", "r²SCAN single point (36 atoms, 350 k-points, spin-polarised): 10 min on 16 vCPUs (AMD EPYC).", "Together these used 7.8 vCPU-hours."]}}